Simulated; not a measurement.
{"material": "amorphous SiO₂/largely crystalline HfO₂ with an oxide layer of 75% Pb and 25% V", "family": "dipole layers between amorphous silica and largely crystalline hafnia", "design": {"dopant": "Pb", "codopant": "V", "share": 25}, "added_cations_1e14_per_cm2": {"Pb": 5.44, "V": 1.81}, "method": "Learned potentials made this structure. NEP89 quenched the two films, and PET-MAD relaxed them, and then, with every mass set to 25 u, melted the middle of the stack at 5000 K, held it at 3200 K for 4.5 ps, cooled it to 1400 K in 9 ps and then to 100 K, and relaxed it. r²SCAN at 500 eV (PAW, Γ point, dipole correction) then relaxed it for up to 12 steps, towards 0.12 eV/Å. Atoms tagged 0 stayed where the potentials put them, and those tagged 2 moved as one body. The undoped stacks' and crystalline oxides' values were calculated beforehand in the DFT code, with the same PAW files. A threshold shift is the vacuum step of a blank, which is the same stack with a layer of HfO₂, less this stack's.", "check_against_measurements": "This method missed its check: for six elements, differences between mean shifts were 0.32 V off, where 0.25 was allowed and predicting no change gives 0.44. That supports a large change's direction, and not its size. The other quantities are unchecked. No measured shift was compared for Pb. No measured shift was compared for V.", "limits": "There is no silicon channel, gate metal or fixed charge, and the layer was put at the interface by hand. The potentials have no explicit long-range electrostatics. PET-MAD's energies favour large dipoles more than r²SCAN's do, so it probably exaggerates differences between layers. The slab's free faces can set its gap. The melt's height is fixed by an assumed volume for each oxide, which the added thickness mostly repeats.", "note": "This is one small glass. Its step scatters from glass to glass by 0.6 to 1.2 V, depending on the layer, so only the mean of many is a prediction. A state's shares are as the DFT code divides it among the atoms, and another division would give other shares.", "zero_of_the_shifts": "The blank only adds HfO₂ to HfO₂, which should shift nothing, yet its vacuum step lies 0.26 ± 0.05 V from that of the stack with no layer, for an unknown cause. So the zero of these shifts is unsure by about that much, and those from the blank were mostly more negative than the measured ones.", "threshold_shift_of_all_cells_V": {"mean": -0.784, "standard_error": 0.07, "cells": 127, "mean_from_the_stack_with_no_layer": -0.523}, "r2SCAN": {"vacuum_step_hafnia_less_silica_eV": -1.567, "slab_gap_eV": 2.105, "highest_filled_state_shares": {"Si": 0.01, "O": 0.77, "Hf": 0.03, "Pb": 0.18, "V": 0.01}, "lowest_empty_state_shares": {"Si": 0.01, "O": 0.25, "Hf": 0.0, "Pb": 0.01, "V": 0.73}, "threshold_shift_V": -0.737, "largest_force_left_eV_per_angstrom": 0.241, "dopants": {"Pb": {"effective_coordination_number": 4.48, "oxygen_bond_angstrom": 2.449, "share_of_its_oxygens_on_Si": 0.4, "share_of_its_oxygens_on_Hf": 0.55}, "V": {"effective_coordination_number": 4.0, "oxygen_bond_angstrom": 1.73, "share_of_its_oxygens_on_Si": 0.5, "share_of_its_oxygens_on_Hf": 0.0}}, "Si_O_Si_bridges": 42, "oxygens_on_one_Si": 12, "O_O_bonds": 0}, "structure_from_the_learned_potentials": {"cell_angstrom": [10.5, 10.5, 30.0], "elements": "Si O Si Si Si O O Si O O Si O O O O O Si O Si O O O O Si O Si Si O O O O Si O O O Si Si Si O O O Si Si Si Si O Si O O O O O O Si O O Si O O O O O O O O O Si O O Si O O Hf Hf O O O O Hf O Hf O O O O O O O Hf O O O O Hf Hf O O O Hf Hf O O Hf Hf O O O Hf O O O O O O O Hf Hf O Hf O O O O O O O O Hf O Hf O Hf Hf O O Hf O Hf O Hf O Hf Hf O O Pb O O O Pb O O Pb O Pb V Pb V Pb O O O O", "tags": "0001010000011000011101010110001101000011101101101010110000110100111010112122212111221112112122221221222122112211222122111122111212112112212211111111111111111111111", "positions_angstrom": [[4.517, 4.554, 6.407], [3.075, 4.313, 7.1], [4.161, 9.939, 6.424], [8.426, 9.23, 13.21], [8.043, 7.101, 6.49], [4.31, 0.755, 10.438], [4.951, 3.144, 5.751], [3.866, 0.668, 8.905], [1.1, 3.578, 8.767], [8.564, 9.489, 8.856], [5.426, 1.963, 6.768], [9.91, 8.022, 10.655], [0.384, 1.799, 12.617], [9.339, 2.092, 8.495], [1.422, 2.11, 6.66], [8.844, 5.83, 5.893], [1.598, 0.598, 7.241], [0.026, 9.708, 16.959], [4.242, 1.381, 11.945], [7.193, 8.315, 13.694], [9.036, 8.365, 6.552], [3.465, 5.554, 12.639], [6.899, 2.22, 7.333], [2.7, 3.337, 15.674], [2.257, 0.732, 8.719], [5.881, 6.986, 11.121], [8.479, 8.778, 10.333], [7.51, 6.721, 7.987], [4.508, 1.939, 8.121], [8.569, 0.456, 6.598], [1.702, 7.431, 12.074], [0.376, 8.367, 11.958], [5.689, 4.797, 7.514], [2.633, 3.436, 14.051], [2.621, 10.382, 6.205], [6.006, 6.187, 8.286], [9.541, 4.578, 6.609], [8.461, 1.982, 7.114], [7.114, 7.917, 10.572], [5.701, 5.978, 9.856], [8.336, 9.809, 11.62], [9.264, 9.726, 7.388], [3.024, 4.009, 12.596], [3.274, 7.178, 12.542], [1.624, 3.633, 7.214], [2.898, 0.843, 12.65], [1.351, 0.51, 12.952], [5.227, 0.574, 5.953], [6.265, 6.182, 12.504], [0.638, 4.596, 6.35], [1.654, 3.952, 11.722], [5.017, 7.252, 7.565], [0.886, 9.895, 11.867], [5.424, 4.051, 16.335], [9.304, 4.631, 8.242], [4.519, 5.859, 5.416], [5.155, 7.275, 5.939], [0.322, 10.137, 7.433], [8.396, 0.116, 14.043], [5.589, 4.839, 14.867], [6.736, 7.377, 5.555], [4.278, 2.93, 16.024], [4.384, 8.617, 5.518], [4.37, 9.854, 8.064], [3.615, 7.859, 13.959], [9.812, 3.413, 10.719], [0.226, 3.317, 12.073], [8.979, 3.137, 6.092], [4.424, 7.678, 11.442], [10.008, 3.449, 9.127], [4.136, 3.026, 11.914], [9.889, 4.161, 13.173], [3.67, 3.055, 23.064], [1.856, 6.964, 20.459], [8.913, 1.644, 22.578], [3.672, 1.683, 24.538], [1.923, 4.173, 22.761], [3.583, 0.359, 20.462], [0.171, 3.059, 23.059], [8.313, 5.413, 19.161], [5.44, 1.324, 20.468], [2.177, 3.084, 18.962], [5.419, 1.645, 22.578], [3.668, 6.943, 24.509], [7.169, 0.197, 20.687], [5.28, 8.018, 18.8], [8.881, 0.06, 18.917], [1.925, 9.43, 22.75], [5.261, 6.844, 20.406], [0.34, 5.727, 20.108], [7.171, 4.504, 24.582], [8.055, 5.772, 14.771], [3.667, 4.501, 24.584], [0.174, 8.313, 23.03], [5.419, 5.651, 24.148], [8.919, 4.17, 22.767], [0.133, 8.181, 20.891], [3.676, 9.739, 24.568], [8.923, 0.389, 24.156], [1.748, 0.149, 16.424], [5.418, 4.171, 22.772], [0.173, 4.504, 24.577], [7.173, 8.31, 23.034], [7.185, 3.8, 18.993], [0.17, 6.943, 24.502], [5.416, 6.898, 22.556], [5.404, 2.623, 18.925], [9.074, 6.74, 20.362], [5.428, 9.428, 22.753], [1.923, 6.903, 22.552], [1.794, 0.318, 18.615], [7.215, 2.775, 20.88], [7.168, 1.685, 24.539], [0.175, 9.741, 24.568], [0.172, 1.684, 24.529], [7.129, 9.349, 19.085], [3.675, 8.311, 23.031], [7.168, 6.944, 24.51], [8.966, 1.475, 20.461], [3.742, 2.869, 20.968], [9.073, 8.035, 18.804], [8.854, 2.654, 18.8], [8.915, 6.9, 22.552], [7.177, 9.74, 24.573], [7.739, 2.906, 14.365], [5.772, 4.998, 19.987], [3.663, 8.149, 20.903], [1.922, 5.651, 24.14], [7.154, 7.827, 20.731], [7.168, 3.057, 23.065], [0.158, 2.781, 20.94], [0.173, 9.505, 19.126], [8.92, 5.651, 24.143], [3.371, 5.783, 19.931], [0.246, 0.326, 20.627], [5.426, 0.389, 24.157], [1.926, 1.647, 22.576], [3.947, 3.997, 19.224], [8.923, 9.428, 22.751], [1.926, 0.389, 24.154], [1.285, 10.492, 14.467], [1.877, 1.645, 20.395], [3.678, 9.485, 18.921], [7.41, 9.445, 16.997], [4.7, 5.014, 17.451], [3.407, 6.703, 16.367], [5.479, 0.003, 18.834], [9.816, 8.322, 13.233], [2.225, 4.743, 16.305], [0.218, 4.151, 18.262], [9.711, 3.728, 15.914], [1.81, 2.108, 16.224], [8.524, 0.924, 16.513], [3.408, 9.652, 16.868], [7.597, 1.632, 12.41], [6.46, 6.28, 14.293], [8.959, 7.951, 16.467], [8.844, 4.118, 14.605], [5.267, 9.476, 14.659], [5.522, 0.868, 12.777], [1.892, 8.197, 18.873], [6.855, 3.644, 16.941], [5.822, 7.257, 15.492]]}, "structure_after_r2SCAN": {"cell_angstrom": [10.5, 10.5, 30.0], "elements": "Si O Si Si Si O O Si O O Si O O O O O Si O Si O O O O Si O Si Si O O O O Si O O O Si Si Si O O O Si Si Si Si O Si O O O O O O Si O O Si O O O O O O O O O Si O O Si O O Hf Hf O O O O Hf O Hf O O O O O O O Hf O O O O Hf Hf O O O Hf Hf O O Hf Hf O O O Hf O O O O O O O Hf Hf O Hf O O O O O O O O Hf O Hf O Hf Hf O O Hf O Hf O Hf O Hf Hf O O Pb O O O Pb O O Pb O Pb V Pb V Pb O O O O", "tags": "0001010000011000011101010110001101000011101101101010110000110100111010112122212111221112112122221221222122112211222122111122111212112112212211111111111111111111111", "positions_angstrom": [[4.517, 4.554, 6.407], [3.075, 4.313, 7.1], [4.161, 9.939, 6.424], [8.526, 9.499, 13.153], [8.043, 7.101, 6.49], [4.358, 0.722, 10.422], [4.951, 3.144, 5.751], [3.866, 0.668, 8.905], [1.1, 3.578, 8.767], [8.564, 9.489, 8.856], [5.426, 1.963, 6.768], [9.932, 8.127, 10.661], [0.405, 1.988, 12.614], [9.339, 2.092, 8.495], [1.422, 2.11, 6.66], [8.844, 5.83, 5.893], [1.598, 0.598, 7.241], [-0.057, 10.344, 16.76], [4.312, 1.505, 11.855], [7.343, 8.575, 13.736], [9.036, 8.365, 6.552], [3.56, 5.686, 12.074], [6.899, 2.22, 7.333], [2.742, 3.75, 15.378], [2.257, 0.732, 8.719], [5.873, 7.167, 11.044], [8.499, 8.86, 10.334], [7.51, 6.721, 7.987], [4.508, 1.939, 8.121], [8.569, 0.456, 6.598], [1.751, 7.629, 11.979], [0.444, 8.574, 11.887], [5.689, 4.797, 7.514], [2.778, 3.783, 13.762], [2.621, 10.382, 6.205], [6.006, 6.187, 8.286], [9.541, 4.578, 6.609], [8.461, 1.982, 7.114], [7.112, 8.061, 10.499], [5.717, 6.05, 9.864], [8.364, 9.96, 11.554], [9.264, 9.726, 7.388], [3.128, 4.157, 12.242], [3.325, 7.278, 12.35], [1.624, 3.633, 7.214], [2.933, 1.094, 12.569], [1.4, 0.696, 12.822], [5.227, 0.574, 5.953], [6.333, 6.497, 12.457], [0.638, 4.596, 6.35], [1.727, 3.977, 11.437], [5.017, 7.252, 7.565], [0.947, 10.105, 11.702], [5.429, 4.466, 16.109], [9.304, 4.631, 8.242], [4.519, 5.859, 5.416], [5.155, 7.275, 5.939], [0.322, 10.137, 7.433], [8.449, 0.415, 13.925], [5.658, 5.236, 14.668], [6.736, 7.377, 5.555], [4.291, 3.338, 15.824], [4.384, 8.617, 5.518], [4.37, 9.854, 8.064], [3.687, 7.698, 13.849], [9.785, 3.473, 10.71], [0.312, 3.478, 11.987], [8.979, 3.137, 6.092], [4.452, 7.933, 11.308], [10.008, 3.449, 9.127], [4.238, 3.136, 11.632], [10.144, 4.501, 13.061], [3.596, 3.769, 22.788], [1.774, 7.626, 20.184], [8.839, 2.358, 22.303], [3.598, 2.397, 24.263], [1.848, 4.887, 22.486], [3.514, 1.041, 20.245], [0.097, 3.772, 22.784], [8.197, 6.116, 18.89], [5.364, 1.995, 20.218], [2.09, 3.73, 18.662], [5.344, 2.358, 22.302], [3.594, 7.657, 24.234], [7.106, 0.881, 20.445], [5.254, 8.678, 18.559], [8.788, 0.758, 18.644], [1.851, 10.144, 22.474], [5.186, 7.504, 20.14], [0.246, 6.411, 19.85], [7.096, 5.218, 24.307], [8.156, 6.109, 14.652], [3.593, 5.215, 24.309], [0.099, 9.027, 22.755], [5.344, 6.365, 23.872], [8.845, 4.884, 22.492], [0.057, 8.868, 20.626], [3.602, 10.453, 24.293], [8.849, 1.102, 23.88], [1.751, 0.609, 16.198], [5.344, 4.885, 22.496], [0.098, 5.217, 24.301], [7.099, 9.024, 22.759], [7.103, 4.474, 18.737], [0.095, 7.657, 24.226], [5.342, 7.612, 22.28], [5.332, 3.276, 18.695], [8.991, 7.417, 20.106], [5.353, 10.142, 22.477], [1.848, 7.617, 22.276], [1.77, 0.936, 18.379], [7.161, 3.478, 20.601], [7.093, 2.399, 24.264], [0.1, 10.455, 24.293], [0.098, 2.398, 24.254], [7.05, 10.012, 18.871], [3.6, 9.024, 22.756], [7.093, 7.657, 24.235], [8.903, 2.176, 20.199], [3.646, 3.566, 20.694], [8.977, 8.727, 18.574], [8.823, 3.36, 18.544], [8.84, 7.613, 22.277], [7.103, 10.454, 24.298], [7.861, 3.312, 14.07], [5.678, 5.659, 19.73], [3.586, 8.831, 20.615], [1.848, 6.365, 23.865], [7.076, 8.519, 20.489], [7.094, 3.771, 22.79], [0.094, 3.484, 20.662], [0.094, 10.176, 18.884], [8.846, 6.365, 23.867], [3.292, 6.473, 19.598], [0.166, 1.024, 20.36], [5.351, 1.103, 23.881], [1.852, 2.361, 22.301], [3.868, 4.659, 18.948], [8.848, 10.142, 22.475], [1.852, 1.103, 23.878], [1.336, 10.61, 14.31], [1.811, 2.32, 20.121], [3.615, 10.124, 18.734], [7.272, 10.041, 16.742], [4.739, 5.49, 17.182], [3.328, 7.166, 16.06], [5.4, 0.661, 18.609], [9.929, 8.62, 13.197], [2.251, 5.164, 15.96], [0.149, 4.828, 18.004], [9.73, 4.023, 15.748], [1.807, 2.523, 15.858], [8.478, 1.7, 16.355], [3.451, 10.204, 16.668], [7.622, 1.838, 12.24], [6.55, 6.699, 14.221], [8.935, 8.582, 16.233], [8.965, 4.501, 14.388], [5.608, 9.93, 15.02], [5.586, 1.099, 12.742], [1.787, 8.861, 18.619], [6.858, 4.022, 16.706], [5.926, 7.622, 15.495]]}, "run_times": ["melt and quench of 2 cells with the learned potential PET-MAD, 64 runs (163 atoms): 3,244 to 5,828 s each on 4 vCPUs (AMD EPYC, Intel Xeon).", "r²SCAN relaxation, 127 runs (163 atoms): 108 to 819 s each on 16 vCPUs (AMD EPYC, Intel Xeon).", "HSE06 single point, 4 runs (163 atoms): 756 to 891 s each on 16 vCPUs (AMD EPYC)."]}